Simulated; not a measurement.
{"formula": "Ba2MnGaTe5", "space_group": "Cmc2_1", "property": "Bader charges", "method": {"name": "r²SCAN+rVV10, with Bader's analysis of the density", "program": "our DFT code", "known_error": "In our tests on over 100 crystals, our DFT code's and VASP's mean charges of an element differed by 0.01 e in the median, and by about 0.3 e at most, in perchlorates, where our DFT code's match a calculation with all the electrons."}, "notes": ["Sites are numbered by element in the order of the structure's list, and are given only where an element's atoms differ by 0.05 e or more.", "A Bader charge is not an oxidation state: in a salt it's usually smaller, and in an alloy it also counts how the atoms share the space.", "Our own script averages the atoms' charges, and gives any maximum of the density on a bond between two like atoms of a non-metal or metalloid to those atoms.", "Electrons between the atoms, as in an electride, count as an atom's unless the density has a maximum there.", "The values leave out spin–orbit coupling.", "The remaining notes are on the crystal's structure and ground state.", "r²SCAN+rVV10 can give a metal moments that are too large, or that the real one lacks, and can choose the wrong order."], "caution": "The crystal's structure or ground state is in some doubt; see the notes after the results.", "values": {"mean_charges_e": {"Ba": 1.39, "Mn": 0.98, "Ga": 0.68, "Te": -0.89}, "charges_of_unlike_sites_e": {"Te1": -0.67, "Te2": -0.91, "Te3": -0.74, "Te4": -1.16, "Te5": -0.96}, "mean_basin_volumes_Å3": {"Ba": 28.4, "Mn": 15.0, "Ga": 17.8, "Te": 43.3}}, "structure": {"cell": {"a": 4.331, "b": 21.136, "c": 13.38}, "sites": [["Ba", "4a", 0, 0.1201, 0], ["Ba", "4a", 0, 0.1174, 0.3811], ["Mn", "4a", 0, 0.224, 0.6564], ["Ga", "4a", 0, 0.435, 0.2329], ["Te", "4a", 0, 0.0394, 0.6254], ["Te", "4a", 0, 0.2852, 0.0228], ["Te", "4a", 0, 0.3111, 0.2832], ["Te", "4a", 0, 0.3509, 0.6901], ["Te", "4a", 0, 0.4909, 0.4044]], "relaxed_in": "r²SCAN+rVV10", "starting_structure": "a calculated one from the Alexandria database"}, "ground_state": {"method": "r²SCAN+rVV10", "program": "our DFT code", "energy_above_hull_meV_per_atom": 69, "magnetic_order": "ferromagnetic", "kind_of_order_is_decided_in_this_method": false}, "notes_on_the_results": {"notes": ["The remaining notes are on the crystal's structure and ground state.", "The crystal's relaxation moved far from the starting structure.", "The magnetic order is undecided, since the lowest states are too close to rank with confidence."]}, "run_times": {"this_property": ["Our DFT code, r²SCAN+rVV10 single point with Bader charges (18 atoms, 160 k-points, spin-polarised): 4.1 min on 16 vCPUs (AMD EPYC)."]}}